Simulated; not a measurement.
{"formula": "C14H13CuN5O2", "space_group": "P-1", "property": "band gap", "method": {"name": "HSE06, without phonons or spin–orbit coupling", "program": "dft", "known_error": "In our tests on nine magnetic oxides of copper, HSE06's gap was always wider than the measured one, by 1.4 eV on average."}, "notes": ["Excitations within a partly filled d shell can absorb light far below this gap.", "Coordinates of k are in the reciprocal axes of the conventional cell.", "The remaining notes are on the crystal's structure and ground state.", "r²SCAN makes azides too stable beside N₂. So an azide can seem stable though the real one would release energy by giving off N₂.", "r²SCAN binds monovalent Cu in oxides too weakly against divalent Cu and the metal, by about 0.1 eV for each Cu atom in our test against measurement. So it makes Cu₂O unstable against CuO and Cu, though the real one is stable.", "r²SCAN+rVV10 can choose the wrong magnetic order, or give one to a crystal that really has none."], "values": {"band_gap_eV": 2.76, "gap_type": "indirect, but nearly direct", "valence_top_at": "zone-boundary point k = (0, 0, 0.5)", "conduction_bottom_at": "zone-boundary point k = (0, 0.5, 0.5)", "least_direct_gap_eV": 2.78, "least_direct_gap_at": "zone-boundary point k = (0, 0.5, 0.5)", "sizes_of_the_largest_moments_within_atomic_spheres_μB": {"Cu": 0.68}}, "structure": {"cell": {"a": 6.484, "b": 10.05, "c": 10.422, "alpha": 88.07, "beta": 82.42, "gamma": 75.69}, "sites": [["Cu", "2i", 0.2097, 0.0113, 0.1434], ["C", "2i", 0.1053, 0.5159, 0.8164], ["C", "2i", 0.2015, 0.271, 0.8183], ["C", "2i", 0.2098, 0.8527, 0.3929], ["C", "2i", 0.2251, 0.1482, 0.8952], ["C", "2i", 0.236, 0.7343, 0.4672], ["C", "2i", 0.2371, 0.2647, 0.6848], ["C", "2i", 0.2812, 0.0215, 0.8259], ["C", "2i", 0.2929, 0.6082, 0.4047], ["C", "2i", 0.2956, 0.7276, 0.2028], ["C", "2i", 0.295, 0.1384, 0.6196], ["C", "2i", 0.3059, 0.8919, 0.8894], ["C", "2i", 0.3153, 0.0189, 0.689], ["C", "2i", 0.3234, 0.6049, 0.2707], ["C", "2i", 0.3255, 0.7308, 0.0583], ["O", "2i", 0.1412, 0.3898, 0.8875], ["O", "2i", 0.1927, 0.1594, 0.0204], ["N", "2i", 0.1194, 0.1432, 0.285], ["N", "2i", 0.2243, 0.2218, 0.301], ["N", "2i", 0.2391, 0.8494, 0.2632], ["N", "2i", 0.2859, 0.8719, 0.0128], ["N", "2i", 0.3218, 0.299, 0.3229], ["H", "2i", -0.0036, 0.5165, 0.7449], ["H", "2i", 0.0306, 0.5965, 0.887], ["H", "2i", 0.164, 0.9543, 0.4354], ["H", "2i", 0.2079, 0.7428, 0.5716], ["H", "2i", 0.2205, 0.3582, 0.6284], ["H", "2i", 0.2146, 0.6785, 0.0223], ["H", "2i", 0.257, 0.5326, 0.7675], ["H", "2i", 0.3127, 0.5124, 0.4582], ["H", "2i", 0.3232, 0.1374, 0.515], ["H", "2i", 0.3484, 0.8023, 0.8256], ["H", "2i", 0.3589, 0.9199, 0.6413], ["H", "2i", 0.3648, 0.5081, 0.2195], ["H", "2i", 0.4901, 0.6751, 0.0223]], "relaxed_in": "r²SCAN+rVV10", "starting_structure": "a measured one from the Crystallography Open Database"}, "ground_state": {"method": "r²SCAN+rVV10", "program": "dft", "energy_above_hull_meV_per_atom": 284, "band_gap_eV": 1.4, "magnetic_order": "antiferromagnetic"}, "notes_on_the_results": {"notes": ["The remaining notes are on the crystal's structure and ground state.", "Its volume ends 7% smaller than in the measured structure from which it began. The calculation leaves out thermal and zero-point expansion."]}, "run_times": {"this_property": ["HSE06 single point with band energies (70 atoms, 12 k-points, bands at 4 k-points, spin-polarised): 2.0 min on 32 vCPUs (Intel Xeon)."]}}